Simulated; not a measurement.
{"formula": "Mg3Ir5Si2", "space_group": "P4/mbm", "property": "plasma frequency and Fermi velocity", "method": {"name": "r²SCAN", "program": "The DFT code and BoltzTraP2 26.3.1", "known_error": "In our tests on 28 metals, its plasma frequencies missed the measured ones by 13% in the median and were mostly too high, most of all in the magnets Fe and FeSn, at 1.7 and 2.6 times the measured."}, "notes": ["BoltzTraP2 interpolated the bands from 1215 irreducible k-points. The sums over the Fermi surface are at 300 K, without spin–orbit coupling. The plasma frequency is Drude's, unscreened. All electrons are taken to have one mean free path λ, which isn't calculated. Correlations that make electrons heavier are left out."], "structure": {"cell": {"a": 9.642, "c": 3.222}, "sites": [["Mg", "2a", 0, 0, 0], ["Mg", "4g", 0.1723, 0.6723, 0], ["Ir", "2c", 0, 0.5, 0.5], ["Ir", "8j", 0.071, 0.2069, 0.5], ["Si", "4g", 0.3702, 0.8702, 0]], "relaxed_in": "r²SCAN", "starting_structure": "a calculated one from the Alexandria database"}, "values": {"plasma_frequency_eV": 3.84, "rms_fermi_velocity_1e5_m_per_s": 5.74, "resistivity_times_mean_free_path_1e-16_ohm_m2": 20.8, "lowest_plasma_frequency_eV": 2.99, "highest_plasma_frequency_eV": 5.14, "resistivity_times_mean_free_path_along_best_axis_1e-16_ohm_m2": 11.3, "resistivity_times_mean_free_path_along_worst_axis_1e-16_ohm_m2": 35.7}, "ground_state": {"method": "r²SCAN", "program": "dft", "energy_above_hull_meV_per_atom": 75, "magnetic_order": "none"}, "notes_on_the_results": {"notes": ["The plasma frequency is 2.99 eV in the ab plane and 5.14 along c, with a root mean square of 3.84. On their own k-mesh, these sums have 0.26 states per eV and atom at the Fermi level.", "The resistivity times λ is 35.7 × 10⁻¹⁶ Ω m² in the ab plane and 11.3 along c, with a harmonic mean of 20.8."]}, "run_times": {"this_property": ["r²SCAN single point with band energies, 10 runs (20 atoms, 144 k-points): from 14 s (bands at 40 k-points) to 96 s (bands at 608 k-points) on 16 vCPUs, summing to 6.8 min.", "BoltzTraP2, band interpolation and Boltzmann transport, 5 runs (20 atoms): from 4 s (14 bands, 40 irreducible k-points) to 14 s (15 bands, 1,215 irreducible k-points) on 4 vCPUs (AMD EPYC), summing to 34 s.", "Together these used 1.9 vCPU-hours."]}}